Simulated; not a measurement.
{"formula": "CaZrP2", "space_group": "R-3m", "property": "electric field gradients and quadrupole couplings", "method": {"name": "r²SCAN", "program": "dft", "known_error": "In our tests on 74 crystals, 83 quadrupole couplings of various elements lay typically 10% from the measured ones, and within 25% four times in five, though small ones can be far off."}, "notes": ["The gradients are for atoms at rest. Vzz is the tensor's principal value of largest size. A coupling is the size of eQVzz/h, for the isotope's tabulated quadrupole moment Q (Stone, IAEA, INDC(NDS)-0833, 2021)."], "caution": "Some of these results are doubtful; see the notes after them.", "values": {"sites": {"Ca": {"Vzz_1e21_V_per_m2": -0.2, "asymmetry": 0.0, "Vzz_axis": "along c", "isotope": "43Ca", "quadrupole_coupling_size_MHz": 0.193, "highest_NQR_line_MHz": 0.041}, "Zr": {"Vzz_1e21_V_per_m2": -1.84, "asymmetry": 0.0, "isotope": "91Zr", "quadrupole_coupling_size_MHz": 7.85, "highest_NQR_line_MHz": 2.35}, "P": {"Vzz_1e21_V_per_m2": -0.6, "asymmetry": 0.0}}}, "structure": {"cell": {"a": 3.859, "c": 19.819}, "sites": [["Ca", "3a", 0, 0, 0], ["Zr", "3b", 0, 0, 0.5], ["P", "6c", 0, 0, 0.2415]], "relaxed_in": "r²SCAN", "starting_structure": "a calculated one, made by putting other elements into a structure from the Materials Project or the Crystallography Open Database and relaxing it with the learned potential PET-OMat"}, "ground_state": {"method": "r²SCAN", "program": "dft", "energy_above_hull_meV_per_atom": 0, "magnetic_order": "none"}, "notes_on_the_results": {"notes": ["At Zr and P, a coarser mesh of k-points may change the gradient by up to a quarter, or by 0.04 × 10²¹ V/m² where it is small."]}, "run_times": {"this_property": ["r²SCAN single point with electric field gradients, 2 runs (4 atoms): 8 s (5,324 k-points) and 13 s (13,500 k-points) on 16 vCPUs (AMD EPYC)."]}}